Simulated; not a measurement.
{"formula": "Lu2O2(O2)", "space_group": "C2/m", "property": "surface energy and band edges", "of": {"face": "(1 1 -1)", "termination": "O, with O at 0.42 Å and Lu at 0.69 Å beneath it as cut"}, "method": {"name": "r²SCAN on a slab, with HSE06 for the band edges that are marked so", "program": "dft", "known_error": "In our tests on ten faces, ionisation energies were on average 0.4 eV off in HSE06 and 0.8 in r²SCAN, and up to 1.1 and 1.7 too low (MgO), and seven faces' affinities 0.3 and 0.4 eV off on average, and up to 0.9 and 1.2; the surface energy is untested."}, "notes": ["The band edges are the crystal's own, and leave out the face's states in the gap.", "The cut breaks 15.7 Lu–O (2.23 to 2.35 Å) bonds per nm², for the two new faces together.", "The slab is bare and stoichiometric. A learned potential (PET-OMat) chose its cut and starting positions, from which r²SCAN relaxed it, with its middle held. A reconstruction may have been missed.", "The remaining notes are on the crystal's structure and ground state.", "The gap in r²SCAN is typically 20 to 30% too narrow, by our tests."], "values": {"surface_energy_J_per_m2": 1.07, "ionisation_energy_eV": 5.89, "electron_affinity_eV": 1.58, "ionisation_energy_hse06_eV": 6.78, "electron_affinity_hse06_eV": 0.85, "gap_at_face_eV": 3.86, "filled_surface_states_above_valence_top_eV": 0.45, "tensile_surface_stress_averaged_over_directions_N_per_m": 1.7, "outer_atoms_move_out_from_slab_middle_A": {"O": -0.12}}, "structure": {"cell": {"a": 6.762, "b": 3.577, "c": 6.035, "beta": 95.77}, "sites": [["Lu", "4i", 0.1795, 0, 0.2278], ["O", "4i", 0.1454, 0, 0.8535], ["O", "4i", 0.4042, 0, 0.5478]], "relaxed_in": "r²SCAN", "starting_structure": "a calculated one from the Alexandria database", "slab": {"atoms": 42, "thickness_A": 20.0, "surface_cell": {"a": 3.82, "b": 6.85, "gamma": 76.4}}}, "ground_state": {"method": "r²SCAN", "program": "dft", "energy_above_hull_meV_per_atom": 25, "magnetic_order": "none"}, "run_times": {"this_property": ["The learned potential PET-OMat, first guess at the structure, which DFT may not use (6 atoms): 8 s on 4 vCPUs (Intel Xeon).", "The learned potential PET-OMat, screening and relaxations of candidate slabs, 3 runs (at most 128 atoms): from 34 s (1 face) to 2.4 min (14 faces) on 16 vCPUs (AMD EPYC), summing to 3.7 min.", "r²SCAN relaxation in a fixed cell, 2 runs (cell with vacuum, 6 steps): 11 s (18 atoms, 25 k-points) and 62 s (30 atoms, 15 k-points) on 4 vCPUs.", "r²SCAN single point (30 atoms, 18 k-points, cell with vacuum): 25 s on 16 vCPUs (AMD EPYC).", "r²SCAN single point, 3 runs: from 7 s (6 atoms, 162 k-points) to 15 s (18 atoms, 36 k-points, cell with vacuum) on 4 vCPUs (Intel Xeon), summing to 29 s.", "r²SCAN relaxation in a fixed cell, 4 runs (cell with vacuum): from 8 s (24 atoms, 25 k-points, 2 steps) to 27 s (42 atoms, 15 k-points, 5 steps) on 16 vCPUs (AMD EPYC), summing to 73 s.", "r²SCAN single point, 2 runs (cell with vacuum): 18 s (54 atoms, 12 k-points) and 20 s (42 atoms, 18 k-points) on 16 vCPUs (AMD EPYC).", "r²SCAN single point, 6 runs: from 11 s (18 atoms, 16 k-points, cell with vacuum) to 53 s (36 atoms, 12 k-points, cell with vacuum) on 4 vCPUs (AMD EPYC), summing to 2.5 min.", "r²SCAN single point with band energies, 3 runs (cell with vacuum): from 22 s (24 atoms, 36 k-points, bands at 61 k-points) to 44 s (42 atoms, 18 k-points, bands at 35 k-points) on 16 vCPUs (AMD EPYC), summing to 1.8 min.", "r²SCAN single point with band energies, 2 runs (6 atoms, bands at 1 k-point): 6 s (81 k-points) and 7 s (108 k-points) on 4 vCPUs (AMD EPYC).", "HSE06 single point with band energies (6 atoms, 81 k-points, bands at 8 k-points): 18 s on 16 vCPUs (Intel Xeon).", "HSE06 single point, 3 runs (cell with vacuum): from 30 s (36 atoms, 4 k-points) to 70 s (30 atoms, 8 k-points) on 16 vCPUs (AMD EPYC), summing to 2.2 min.", "Together these used 3.0 vCPU-hours.", "These runs were for 3 cuts of its faces together."]}}